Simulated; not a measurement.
{"formula": "C14H14Mn2N2O16P2", "space_group": "P-1", "property": "orbital make-up of the electronic states", "method": {"name": "r²SCAN+rVV10, with Löwdin's projections of the states", "program": "our DFT code", "known_error": "In our tests on 61 crystals, our DFT code and VASP agreed within 0.05 eV on a centre and 1 point on a share nine times in ten, but another choice of orbitals often changes a share by 10 to 60% of itself, and typically moves a centre by 0.1 eV, or by 0.3 for an early metal's d and 0.7 for a metal's p."}, "notes": ["Our DFT code projects the states on free atoms' orbitals, made orthogonal by Löwdin's method, and our own script averages over energy, so counts and shares are approximate.", "A shell's centre is the mean energy of the middle 80% of its filled states, over all its element's atoms, and its marks are the means around their 10% and 90% points. Its count includes its share of the bonds, so a formally empty shell has one too.", "Energies are from the valence-band top, and states are counted down to −12 eV. A shell may have gaps between its marks, so its centre is a mean and needn't be a level. Weight in a distant band can pull a mark far out, and the centre too.", "The shares of the highest filled and the lowest empty state are means over any states that are degenerate with them. Those within 0.3 eV can differ, since a flatter band nearby can outweigh that state.", "The rest of the states lies in shells that aren't named, such as most elements' outer s, or in no orbital, as between the atoms. Most metals' empty p shells aren't projected on, so their neighbours' counts and shares take in part of that weight.", "The remaining notes are on the crystal's structure and ground state.", "Without a U, the gap in r²SCAN+rVV10 of a compound with moments on an open d shell can be several times too narrow.", "r²SCAN+rVV10 can choose the wrong magnetic order, or give one to a crystal that really has none."], "caution": "Some of these results are doubtful; see the notes after them.", "values": {"filled_shells": {"N 2p": {"electrons_per_atom": 2.9, "centre_eV": -7.55, "lower_mark_eV": -10.8, "upper_mark_eV": -3.9}, "H 1s": {"electrons_per_atom": 0.5, "centre_eV": -8.03, "lower_mark_eV": -11.0, "upper_mark_eV": -5.4}, "Mn 3d": {"electrons_per_atom": 5.2, "centre_eV": -1.58, "lower_mark_eV": -4.9, "upper_mark_eV": -0.1}, "C 2p": {"electrons_per_atom": 2.2, "centre_eV": -6.55, "lower_mark_eV": -9.5, "upper_mark_eV": -3.3}, "P 3p": {"electrons_per_atom": 1.1, "centre_eV": -7.58, "lower_mark_eV": -9.9, "upper_mark_eV": -4.8}, "O 2p": {"electrons_per_atom": 4.8, "centre_eV": -5.09, "lower_mark_eV": -8.9, "upper_mark_eV": -2.5}}, "shares_within_0.3_eV_of_the_valence_band_top_percent": {"Mn 3d": 68, "O 2p": 26, "C 2p": 1, "P 3p": 1, "the rest": 4}, "shares_within_0.3_eV_of_the_conduction_band_bottom_percent": {"C 2p": 73, "N 2p": 24, "O 2p": 1, "the rest": 3}, "shares_of_the_highest_filled_state_percent": {"Mn 3d": 67, "O 2p": 28, "P 3p": 1, "the rest": 3}, "shares_of_the_lowest_empty_state_percent": {"C 2p": 71, "N 2p": 24, "O 2p": 1, "the rest": 3}}, "structure": {"cell": {"a": 5.988, "b": 6.634, "c": 12.915, "alpha": 92.47, "beta": 95.69, "gamma": 106.72}, "sites": [["N", "2i", 0.0303, 0.2708, 0.4119], ["H", "2i", 0.0036, 0.8144, 0.206], ["H", "2i", 0.1242, 0.8151, 0.7393], ["H", "2i", 0.1753, 0.3502, 0.5664], ["H", "2i", 0.1941, 0.3562, 0.3862], ["H", "2i", 0.1939, 0.8331, 0.3649], ["H", "2i", 0.3883, 0.0764, 0.9177], ["H", "2i", 0.5069, 0.0124, 0.6847], ["Mn", "2i", 0.2211, 0.4046, 0.0377], ["C", "2i", 0.0173, 0.268, 0.515], ["C", "2i", 0.1534, 0.8272, 0.6581], ["C", "2i", 0.1905, 0.8362, 0.4483], ["C", "2i", 0.3643, 0.936, 0.6252], ["C", "2i", 0.3651, 0.4387, 0.7997], ["C", "2i", 0.3876, 0.9423, 0.5186], ["C", "2i", 0.4151, 0.4797, 0.2584], ["P", "2i", 0.2522, 0.9187, 0.0898], ["O", "2i", 0.129, 0.9468, 0.1877], ["O", "2i", 0.1362, 0.703, 0.0316], ["O", "2i", 0.1752, 0.3451, 0.7472], ["O", "2i", 0.2204, 0.4214, 0.2022], ["O", "2i", 0.261, 0.0977, 0.0198], ["O", "2i", 0.4014, 0.4729, 0.8982], ["O", "2i", 0.4443, 0.479, 0.3557], ["O", "2i", 0.4911, 0.0673, 0.8618]], "relaxed_in": "r²SCAN+rVV10", "starting_structure": "a measured one from the Crystallography Open Database"}, "ground_state": {"method": "r²SCAN+rVV10", "program": "our DFT code", "energy_above_hull_meV_per_atom": 143, "magnetic_order": "antiferromagnetic"}, "notes_on_the_results": {"notes": ["What a shell has below the lowest energy that is counted, as in the 2s bands of N, O and F, is left out, so its count can be short. That limit may run through a band here, so the marks and centres of N 2p and H 1s may depend on it."]}, "run_times": {"this_property": ["Our DFT code, r²SCAN+rVV10 single point with density of states (100 atoms, 36 k-points, 240-point k-mesh for the density of states, spin-polarised): 8.6 min on 16 vCPUs (AMD EPYC)."]}}